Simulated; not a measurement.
{"title": "A matched pair for the selective deposition of Ru: Ru(tmm)(CO)₃, with SiMe₃(NMe₂) as the inhibitor, on Ru(0001) and on crystalline HfO₂", "precursor": "Ru(tmm)(CO)₃ [tricarbonyl(trimethylenemethane)ruthenium]", "inhibitor": "SiMe₃(NMe₂) [(dimethylamino)trimethylsilane]", "co-reactant": "H₂ [hydrogen]", "series": ["Selective deposition: Ru(tmm)(CO)₃ [tricarbonyl(trimethylenemethane)ruthenium], after SiMe₃(NMe₂) [(dimethylamino)trimethylsilane], on two surfaces. The first is bare Ru(0001), and the second is each member in turn"], "method": "Plane-wave PAW DFT, on periodic slabs. Learned potentials quenched any glass and proposed the poses and paths, and r²SCAN+rVV10 refined the lowest, so it gives the structures, bond lengths and charges. The other functionals' energies are single points on those structures, with hybrids only where the slab has a gap. A lower pose or path may exist, and only a few sorts of first reaction were searched. On a layer those were up to three sorts at what is left of the surface, and one attack on the inhibitor.", "known_errors": "Such calculations failed our test of whether they predict a measured selectivity. A kinetic rule, which we fixed beforehand, turned their energies into a call of growth on one surface, on the other, or with no selectivity. It was right for 22 of 50 published cases (44%), where always saying “no selectivity” is right for 25. Of the 25 selective cases it got 6 and had 3 backwards, and it called 9 of the other 25 selective. Where all the functionals agreed it was right for 19 of 38. On 24 further cases it got 11, as does that same guess. This tests the slabs, the energies and that rule together, and says nothing of any one energy's accuracy. The simpler comparisons of rates that are given here weren't tested themselves, and neither they nor the methods' agreement should be read as a forecast of whether or where a film grows. Each surface is one small, ideal patch, which is taken to stay as it is. A rate is that of the most reactive site that was found, however scarce, so a face with few such sites can seem as reactive as one with many. Steps, grain boundaries, dirt, later reactions, the precursor's decomposition in the gas and the growth of nuclei are left out, so a ratio of first steps' rates isn't a film's selectivity. This method's transition states missed our check against measurements: r²SCAN+rVV10 put 18 of 19, mostly of small molecules on silicon and metals, lower against the gas than experiments do, and was off by 0.38 eV on average (76% of their mean size, or 3.7 decades in a rate at 250 °C), and rev-vdW-DF2 by 0.30 eV (59%). A second check judged r²SCAN+rVV10's mean errors by pass marks that we fixed beforehand. Its measurements are mostly of small molecules, and its desorptions mostly of weakly bound ones, near 200 K. The 55 free-energy barriers to desorption from metals were 22% off, mostly too high, which passes, but is no better than guessing one value for all (rev-vdW-DF2 was 30% off, mostly too low, and misses). Without Au and Ag r²SCAN+rVV10's error is 32%, which would miss. The 31 on bare oxides and graphite were 18% off, which passes (rev-vdW-DF2 was 29% off, and misses). The 20 prefactors of desorption were 1.5 decades off, mostly too high, which only just passes, but is no better than guessing one value for all. The 16 free-energy barriers to a first reaction on metals were 26% off, mostly too low, which misses (rev-vdW-DF2 was 26% off, mostly too low, and misses). The 14 free-energy barriers to a layer's decomposition on metals were 51% off, mostly too high, which misses, and is no better than guessing one value for all (rev-vdW-DF2 was 50% off, and misses). The worst was four times too high, in a perfect layer that left its fragments no free site, and 3 more layers gave no value. The 10 chances that a precursor reacts at a collision were 4.2 decades off, too high in 8, which misses, and is no better than guessing one value for all (rev-vdW-DF2 was 4.0 decades off, too high in 8, and misses). About half of those references are our estimates from the dose that saturates a face, whereas the calculation is for its best site. The 12 chances that H₂ or CH₄ reacts at a collision with a metal were 1.6 decades off, too high in 12, which passes (rev-vdW-DF2 was 1.0 decades off, too high in 10, and passes). The 43 full layers' densities were 27% off, which misses. On metals the outcome was right for 42 of 43 molecules that react on heating, and 18 of 27 that leave whole, which misses. Another 5 of its slowest cases hadn't ended. No rate was checked for a precursor of Mo, Ru or Hf, on a native oxide, or for any precursor on a layer.", "definitions": "Energies are electronic ones, in eV, with no zero-point term. A binding energy, a top and a reaction energy count from the surface and the molecule apart, and are negative where they lie lower. A reaction's top is its highest saddle, or what stands in for one, and its products may lie higher still. Its barrier is that top above the whole molecule's bound state, as it's given. No barrier was searched between that state and the gas or a path's start, so the desorption barrier is taken as the binding's size. A reaction's values are those of the site where its path was followed, and its product may lie lower at another. A table of the fastest reaction's rates takes each method's own fastest at each temperature. But on a layer each reaction's way in from the gas was followed too, and gives the top where it's the harder step. A layer's loss counts from the intact layer, with any co-reactant apart. It's that of one of the better-held molecules, so a weaker one may go sooner, and the last ones later. A method that has no value for it is given r²SCAN+rVV10's in the fates. Those and the uptakes are a freshly dosed layer's, before any co-reactant. A star marks what is bound to the surface, and ·H a molecule or ligand that has taken up a hydrogen.", "rates": {"about": "Rates are by transition-state theory, from each named method's energies on r²SCAN+rVV10's structures, with a value for each temperature. The spread is the range of the methods' logarithms. rev-vdW-DF2 and optB88-vdW are close kin, so their agreement shows little. Gases are ideal, with their translation, rigid rotation, symmetry number and spin. Calculated vibrations are r²SCAN+rVV10's harmonic ones, of the whole molecule and of the surface's light atoms that it engages. A small imaginary one counts as real, and any under 50 cm⁻¹ is raised to that. Estimated vibrations come from a rule of ours, which turns a gas's rigid motions into soft vibrations and is fitted to calculated ones, so their prefactors are only typical ones. On 919 calculated states, most of them outside that fit, it misses the free energy's thermal part by 12% on average (about 13-fold in a rate at 280 °C), and by far more with bulky ligands, so it's shifted to match a like calculated state where there is one. For a bulky precursor that is bonded or reacting on an insulator's layer, that shift instead comes from fits of ours to how tightly its structure is held, made on about 4,000 calculated states. With each face left out in turn, they miss those states' thermal part by 5% on average (about threefold in a rate at 250 °C). They're less sure in the most crowded states, and at a top that is no saddle. On a conductor's layer the same fits are used, and are less sure, since they were made on insulators. They're corrected there by half of their mean miss on the clean face, for that precursor or else for others. Every site is taken to cover 0.2 nm², to match the calculated one, to ignore its neighbours and to trap each molecule that strikes it while it's empty. Desorption follows from that by detailed balance. “At once” marks a constant over kT/h, about 10¹³ s⁻¹, where this theory fails and no spread is given. A reaction's rate is how fast an unreacted site is converted for good, if that were its only reaction. A product can fall back until its by-product leaves, or until a further step uses it up, which is assumed to take a second. Only the time that a site spends unreacted is counted, unless a reaction's note says otherwise, so a rate can exceed that step's. A layer's group that leaves as a molecule counts as lost only once it's in the gas. An H atom that splits off an arriving molecule on a metal is assumed not to return. The rate includes the wait for a molecule, so it can't exceed the collisions, and methods that all reach that limit may still differ on the barrier. Tunnelling, other conformers and a weakly bound molecule's free gliding are left out, so the spread isn't the whole error. These are single steps on an ideal face, and not rates of growth.", "celsius": [150, 250, 350], "pressures_Pa": {"precursor": 10, "inhibitor": 100, "co-reactant": 100}}, "surfaces": {"Ru(0001)": {"is": "bare Ru(0001)", "work_function_eV": {"r²SCAN+rVV10": 5.15}}, "crystalline HfO₂": {"is": "hydroxylated monoclinic HfO₂(-111), with 2.3 terminal OH and 2.3 bridging OH per nm²", "note": "A terminal OH can lean over to bridge two Hf at almost no change of energy, so an adsorbate can move it. On the like face of ZrO₂ every OH is bridging.", "slab's_band_edges_from_the_vacuum_eV": {"r²SCAN+rVV10": {"highest_filled": -7.01, "lowest_empty": -2.15}, "HSE06-D3(BJ)": {"highest_filled": -7.74, "lowest_empty": -1.76}}}}, "precursor_on_the_clean_surfaces": {"Ru(0001)": {"cell": "1.01 nm², 64 atoms before the gas, 3×3 k-points and 540 eV", "doubts": ["Some of these results are doubtful; see the notes after them."], "whole_molecule": {"held_by": "10 bonds between its C and the face's Ru, 3 bonds between its Ru and the face's Ru and 1 bond between its O and the face's Ru", "shortest_distances_Å": {"its C to the face's Ru": 2.0, "its Ru to the face's Ru": 2.66, "its O to the face's Ru": 2.19}, "its_most_stretched_bond": "Ru–C, by 61%", "bader_charge_of_the_bound_molecule_e": -1.39, "binding_energy_eV": {"r²SCAN+rVV10": -4.17, "rev-vdW-DF2": -3.54, "optB88-vdW": -3.2, "spread": "0.97 eV (23%)"}, "vibrations": "calculated", "desorption": {"log10_prefactor_per_second_at_250_C": 18.9, "log10_rate_constant_per_second": {"r²SCAN+rVV10": [-32.3, -22.5, -15.8], "rev-vdW-DF2": [-24.7, -16.3, -10.7], "optB88-vdW": [-20.7, -13.1, -8.0], "spread": [11.6, 9.4, 7.8]}}}, "fastest_reaction_by_r²SCAN+rVV10_at_250_C": {"equation": "Ru(tmm)(CO)₃ → C₇H₅O₃Ru* + H*, by C–H scission", "doubts": ["Its top is the highest structure on the lowest way through all that DFT's search calculated, and may be no true saddle.", "Some of these results are doubtful; see the notes after them."], "sort": "scission of one of its C–H bonds", "lengths_at_its_top_Å": {"C–H, parting": 1.57}, "bader_charge_of_the_gas's_atoms_at_its_end_e": -1.74, "vibrations": "calculated", "log10_prefactor_per_second_at_250_C": 13.1, "notes_on_the_results": {"doubts": ["An approximate top stands in for its transition state, so its rate is rough."]}}, "other_reactions": [{"equation": "Ru(tmm)(CO)₃ → Ru(tmm)(CO)₂* + CO*", "doubts": ["Some of these results are doubtful; see the notes after them."], "notes_on_the_results": {"doubts": ["At 250 °C its product mostly falls back.", "Its top has no imaginary vibration among the atoms that were moved, so it's very flat, or needs more of the face to move.", "Its reaction energy is that of a lower form of the product, to which no way was calculated."]}}], "notes_on_the_results": {"doubts": ["The bound molecule has a bond far longer than in the gas (Ru–C, by 61%), so it's only loosely called whole. Its binding, and the barriers that count from it, are those of a molecule that has already opened or partly come apart."]}}, "crystalline HfO₂": {"cell": "1.31 nm², 126 atoms before the gas, 1×1 k-points and 540 eV", "whole_molecule": {"held_by": "2 bonds between its O and the face's Hf", "shortest_distances_Å": {"its O to the face's Hf": 2.55}, "bader_charge_of_the_bound_molecule_e": -0.01, "binding_energy_eV": {"r²SCAN+rVV10": -0.96, "rev-vdW-DF2": -0.66, "optB88-vdW": -0.9, "HSE06-D3(BJ)": -0.93, "ωB97M-V": -0.95, "spread": "0.30 eV (31%)"}, "vibrations": "calculated", "desorption": {"log10_prefactor_per_second_at_250_C": 17.8, "log10_rate_constant_per_second": {"r²SCAN+rVV10": [7.7, 9.6, 10.9], "rev-vdW-DF2": [11.2, 12.5, "at once"], "optB88-vdW": [8.4, 10.2, 11.4], "HSE06-D3(BJ)": [8.0, 9.9, 11.2], "ωB97M-V": [7.8, 9.7, 11.0], "spread": [3.5, 2.9, null]}}}, "fastest_reaction_by_r²SCAN+rVV10_at_250_C": {"equation": "Ru(tmm)(CO)₃ → RuC₇H₆O₃*, with new covalent bonds, and then H₂O leaves to the gas, having formed from the face's own OH groups", "doubts": ["Some of these results are doubtful; see the notes after them."], "sort": "a reaction in which the face's O–H bond parts", "lengths_at_its_top_Å": {"O–H, parting": 1.48, "C–O, forming": 1.97}, "reaction_energy_with_the_by_product_in_the_gas_eV": {"r²SCAN+rVV10": 0.04, "rev-vdW-DF2": 0.31, "optB88-vdW": 0.19, "HSE06-D3(BJ)": 0.03, "ωB97M-V": 0.24, "spread": "0.28 eV"}, "desorption_barrier_of_the_by_product_eV": {"r²SCAN+rVV10": 1.11, "rev-vdW-DF2": 0.94, "optB88-vdW": 1.0, "HSE06-D3(BJ)": 1.02, "ωB97M-V": 1.12, "spread": "0.18 eV (16%)"}, "vibrations": "calculated", "log10_prefactor_per_second_at_250_C": 11.7, "notes_on_the_results": {"doubts": ["Its by-product was taken away and the rest relaxed. A short scan of any bond that held it met nothing harder than the reaction itself, but no saddle was searched for, so the rate is an upper limit."]}}, "other_reactions": [{"equation": "O–H* + Ru(tmm)(CO)₃ → O–Ru(CO)₃(tmm·H)*", "doubts": ["Some of these results are doubtful; see the notes after them."], "notes_on_the_results": {"doubts": ["At 250 °C its product mostly falls back.", "Bonds changed as its surface was relaxed, so that may differ from its description.", "A neighbouring proton served, and at the path's end its group hasn't got the reacting group's own in return.", "A path with a saddle 0.30 eV lower was passed over, for its poorer product or its other stages."]}}, {"equation": "Ru(tmm)(CO)₃ → Ru(tmm)(CO)₂* + CO", "r²SCAN+rVV10": {"reaction_energy_with_the_by_product_in_the_gas_eV": 0.45}}]}}, "inhibitor_on_the_clean_surfaces": {"Ru(0001)": {"cell": "1.01 nm², 64 atoms before the gas, 3×3 k-points and 510 eV", "whole_molecule": {"held_by": "1 bond between its N and the face's Ru", "shortest_distances_Å": {"its N to the face's Ru": 2.35}, "its_most_stretched_bond": "Si–N, by 5%", "bader_charge_of_the_bound_molecule_e": 0.03, "binding_energy_eV": {"r²SCAN+rVV10": -1.45, "rev-vdW-DF2": -1.1, "optB88-vdW": -1.15, "spread": "0.35 eV (24%)"}, "vibrations": "calculated", "desorption": {"log10_prefactor_per_second_at_250_C": 18.7, "log10_rate_constant_per_second": {"r²SCAN+rVV10": [1.7, 5.0, 7.2], "rev-vdW-DF2": [5.9, 8.4, 10.0], "optB88-vdW": [5.3, 7.9, 9.6], "spread": [4.2, 3.4, 2.8]}}}, "fastest_reaction_by_r²SCAN+rVV10_at_250_C": {"equation": "SiMe₃(NMe₂) → C₅H₁₄NSi* + H*, by C–H scission", "doubts": ["Some of these results are doubtful; see the notes after them."], "sort": "scission of one of its C–H bonds", "lengths_at_its_top_Å": {"C–H, parting": 1.45}, "bader_charge_of_the_gas's_atoms_at_its_end_e": -0.6, "reaction_energy_eV": {"r²SCAN+rVV10": -2.25, "rev-vdW-DF2": -1.81, "optB88-vdW": -1.68, "spread": "0.57 eV (25%)"}, "vibrations": "calculated", "log10_prefactor_per_second_at_250_C": 12.0, "notes_on_the_results": {"doubts": ["Its reaction energy is that of a lower form of the product, to which no way was calculated."]}}, "other_reactions": [{"equation": "SiMe₃(NMe₂) → SiMe₃* + NMe₂*", "doubts": ["Some of these results are doubtful; see the notes after them."], "r²SCAN+rVV10": {"reaction_energy_eV": -2.14}, "notes_on_the_results": {"doubts": ["No path was found.", "On its path the molecule comes near its periodic image, so the values include that contact.", "Its reaction energy is that of a lower form of the product, to which no way was calculated."]}}]}, "crystalline HfO₂": {"cell": "1.31 nm², 126 atoms before the gas, 1×1 k-points and 540 eV", "whole_molecule": {"held_by": "1 bond between its N and the face's Hf", "shortest_distances_Å": {"its N to the face's Hf": 2.52}, "its_most_stretched_bond": "Si–N, by 6%", "bader_charge_of_the_bound_molecule_e": 0.07, "binding_energy_eV": {"r²SCAN+rVV10": -1.25, "rev-vdW-DF2": -0.98, "optB88-vdW": -1.22, "HSE06-D3(BJ)": -1.32, "ωB97M-V": -1.33, "spread": "0.35 eV (28%)"}, "vibrations": "calculated", "desorption": {"log10_prefactor_per_second_at_250_C": 19.9, "log10_rate_constant_per_second": {"r²SCAN+rVV10": [6.7, 9.2, 10.9], "rev-vdW-DF2": [9.9, 11.8, 13.1], "optB88-vdW": [7.1, 9.6, 11.2], "HSE06-D3(BJ)": [5.8, 8.5, 10.3], "ωB97M-V": [5.7, 8.5, 10.3], "spread": [4.2, 3.3, 2.8]}}}, "fastest_reaction_by_r²SCAN+rVV10_at_250_C": {"equation": "O–H* + SiMe₃(NMe₂) → O–SiMe₃* + HNMe₂", "sort": "exchange of its NMe₂ with the face's O–H", "lengths_at_its_top_Å": {"O–H, parting": 2.32, "H–N, forming": 1.02, "Si–O, forming": 1.76}, "reaction_energy_with_the_by_product_in_the_gas_eV": {"r²SCAN+rVV10": -1.08, "rev-vdW-DF2": -0.94, "optB88-vdW": -1.09, "HSE06-D3(BJ)": -1.24, "ωB97M-V": -1.12, "spread": "0.30 eV (28%)"}, "desorption_barrier_of_the_by_product_eV": {"r²SCAN+rVV10": 0.8, "rev-vdW-DF2": 0.57, "optB88-vdW": 0.72, "HSE06-D3(BJ)": 0.77, "ωB97M-V": 0.89, "spread": "0.32 eV (40%)"}, "vibrations": "calculated", "log10_prefactor_per_second_at_250_C": 12.7}, "other_reactions": [{"equation": "SiMe₃(NMe₂) → SiMe₃* + NMe₂*, with further changes of bonds", "r²SCAN+rVV10": {"reaction_energy_eV": -2.6}, "notes_on_the_results": {"doubts": ["Bonds other than its own changed too, and the energies include that.", "A path with a saddle 0.20 eV lower was passed over, for its poorer product or its other stages."]}}]}}, "inhibitor_layers": {"Ru(0001)": {"form": "a layer of SiC₅H₁₄N from SiMe₃(NMe₂), held by C–Ru and N–Ru bonds (SiMe₃(NMe₂) → SiC₅H₁₄N* + ½ H₂)", "molecules_in_the_cell": 3, "molecules_per_nm2": 1.9, "height_Å": 5.4, "bonds_to_the_face": {"C–Ru": {"for_each_molecule": 3.0, "mean_Å": 2.33}, "N–Ru": {"for_each_molecule": 1.0, "mean_Å": 2.34}}, "share_of_the_face_hidden_from_above": 0.8, "widest_opening_from_above_Å": 1.8, "widest_opening_with_one_missing_Å": 7.6, "energy_of_adding_the_first_eV": {"r²SCAN+rVV10": -1.65, "rev-vdW-DF2": -1.35, "optB88-vdW": -1.29, "spread": "0.36 eV (22%)"}, "loss_by_heat": {"equation": "C₅H₁₄NSi* → CH₂* + C₄H₁₂NSi*", "doubts": ["Only the scission of one of each molecule's Si–C bonds was searched. Its other bonds may part far sooner.", "Some of these results are doubtful; see the notes after them."], "reaction_energy_eV": {"r²SCAN+rVV10": -0.73, "rev-vdW-DF2": -0.68, "optB88-vdW": -0.59, "spread": "0.14 eV (19%)"}, "vibrations": "calculated and estimated", "log10_rate_of_crossing_its_top_per_molecule_per_second": {"r²SCAN+rVV10": [10.1, 10.6, 11.0], "rev-vdW-DF2": [10.3, 10.8, 11.1], "optB88-vdW": [9.4, 10.1, 10.5], "spread": [0.9, 0.7, 0.6]}, "notes_on_the_results": {"doubts": ["By r²SCAN+rVV10 at 250 °C its product mostly falls back, so its rate of crossing is an upper limit on its decomposing by this path.", "Another proposed path, which might be lower, came to nothing in DFT.", "In C₅H₁₄NSi* → CH₂* + C₄H₁₂NSi* nothing was followed to the gas. Its products were reached by no joined path, and may still lie far above their lowest places. So the molecule may decompose nearly as fast as it crosses that top.", "Its reaction energy is that of a lower form of the product, to which no way was calculated."]}}, "loss_by_H₂": {"equation": "C₅H₁₄NSi* + H₂ → SiMe₃(NMe₂) + H*", "doubts": ["Some of these results are doubtful; see the notes after them."], "reaction_energy_with_the_by_product_in_the_gas_eV": {"r²SCAN+rVV10": 0.61, "rev-vdW-DF2": 0.45, "optB88-vdW": 0.54, "spread": "0.16 eV (26%)"}, "vibrations": "calculated", "log10_rate_per_molecule_per_second": {"r²SCAN+rVV10": [-1.6, 2.5, 4.5], "rev-vdW-DF2": [1.6, 3.6, 3.9], "optB88-vdW": [2.0, 3.4, 3.5], "spread": [3.6, 1.1, 1.0]}, "notes_on_the_results": {"doubts": ["Its path passes through a minimum at -1.14 eV in r²SCAN+rVV10, and its rate includes the wait there, with another state's vibrations standing in for that minimum's.", "This is of H₂'s binding. The face has rearranged under the bound molecule, in that 2 of its Ru–C and 1 of its Ru–H bonds parted. The binding includes that, and no barrier to it was searched for.", "This is of H₂'s binding. The bound molecule has a bond far longer than in the gas (H–H, by 31%), so it's only loosely called whole.", "The layer is crowded, in that its weakest molecule gains 0.4 eV less than a lone one in r²SCAN+rVV10. Any one molecule's loss can relieve that, so a fast loss may only thin the layer."]}}}, "crystalline HfO₂": {"form": "a layer of SiC₃H₉ from SiMe₃(NMe₂), held by Si–O bonds, in place of some of the face's H (SiMe₃(NMe₂) + H* → SiC₃H₉* + C₂H₇N)", "molecules_in_the_cell": 4, "molecules_per_nm2": 3.1, "height_Å": 3.8, "bonds_to_the_face": {"Si–O": {"for_each_molecule": 1.0, "mean_Å": 1.64}}, "share_of_the_face_hidden_from_above": 0.91, "widest_opening_from_above_Å": 1.7, "widest_opening_with_one_missing_Å": 3.2, "face's_protons_left_in_the_cell": {"O–H": 2}, "energy_of_adding_the_first_eV": {"r²SCAN+rVV10": -1.08, "rev-vdW-DF2": -0.91, "optB88-vdW": -1.05, "HSE06-D3(BJ)": -1.2, "ωB97M-V": -1.12, "spread": "0.29 eV (27%)"}, "loss_by_heat": {"equation": "C₃H₉OSi* + H* → C₃H₁₀OSi", "doubts": ["Some of these results are doubtful; see the notes after them."], "note": "In r²SCAN+rVV10 its top is crossed far faster than this, and the rate is set by the escape of what leaves.", "reaction_energy_with_the_by_product_adsorbed_eV": {"r²SCAN+rVV10": 0.65, "rev-vdW-DF2": 0.58, "optB88-vdW": 0.59, "HSE06-D3(BJ)": 0.71, "ωB97M-V": 0.69, "spread": "0.13 eV (20%)"}, "reaction_energy_with_the_by_product_in_the_gas_eV": {"r²SCAN+rVV10": 1.95, "rev-vdW-DF2": 1.66, "optB88-vdW": 1.95, "HSE06-D3(BJ)": 2.09, "ωB97M-V": 2.09, "spread": "0.43 eV (22%)"}, "vibrations": "calculated", "log10_rate_per_molecule_per_second": {"r²SCAN+rVV10": [-2.9, 1.3, 4.1], "rev-vdW-DF2": [0.5, 4.1, 6.4], "optB88-vdW": [-2.9, 1.3, 4.1], "HSE06-D3(BJ)": [-4.6, -0.1, 3.0], "ωB97M-V": [-4.6, -0.1, 3.0], "spread": [5.1, 4.2, 3.4]}, "notes_on_the_results": {"doubts": ["A path with a saddle 0.14 eV lower was passed over, for its poorer product or its other stages.", "The step C₃H₉OSi* + H* → C₃H₁₀OSi uses up a cell's 2 remaining acidic H, so by itself it can take at most 2 of its 4 molecules, and only thins the layer.", "The layer is crowded, in that its weakest molecule gains 0.4 eV less than a lone one in r²SCAN+rVV10. Any one molecule's loss can relieve that, so a fast loss may only thin the layer."]}}}}, "precursor_on_a_full_layer": {"Ru(0001)": {"note": "These take the layer as given, though r²SCAN+rVV10 doesn't show it to stay at 150 or 250 or 350 °C.", "cell": "1.57 nm², with 163 atoms in the slab and its layer, 2×2 k-points and a cutoff of 540 eV", "not_searched": ["No attack on the inhibitor was searched, since none of the usual sorts suits it and this precursor."], "whole_molecule": {"held_by": "no bond or hydrogen bond, going by distances", "shortest_distances_Å": {"its O to an inhibitor's H": 2.4}, "height_of_its_Ru_above_the_undisturbed_layer's_highest_heavy_atom_Å": 2.3, "bader_charge_of_the_bound_molecule_e": -0.02, "binding_energy_eV": {"r²SCAN+rVV10": -0.45, "rev-vdW-DF2": -0.33, "optB88-vdW": -0.55, "spread": "0.22 eV (49%)"}, "vibrations": "estimated", "desorption": {"log10_rate_constant_per_second": {"r²SCAN+rVV10": ["at once", "at once", "at once"], "rev-vdW-DF2": ["at once", "at once", "at once"], "optB88-vdW": [12.3, "at once", "at once"]}}}, "notes_on_the_results": {"doubts": ["The whole precursor binds more strongly once it has entered between the inhibitors, which is listed as a reaction."]}}, "crystalline HfO₂": {"note": "These take the layer as given, though r²SCAN+rVV10 doesn't show it to stay at 250 or 350 °C.", "cell": "1.31 nm², with 174 atoms in the slab and its layer, 1×1 k-points and a cutoff of 540 eV", "not_searched": ["No attack on the inhibitor was searched, since none of the usual sorts suits it and this precursor.", "The clean face's reaction O–H* + Ru(tmm)(CO)₃ → O–Ru(CO)₃(tmm·H)* wasn't searched here."], "whole_molecule": {"held_by": "no bond or hydrogen bond, going by distances", "shortest_distances_Å": {"its H to an inhibitor's H": 2.19}, "height_of_its_Ru_above_the_undisturbed_layer's_highest_heavy_atom_Å": 3.0, "bader_charge_of_the_bound_molecule_e": -0.01, "binding_energy_eV": {"r²SCAN+rVV10": -0.44, "rev-vdW-DF2": -0.36, "optB88-vdW": -0.55, "HSE06-D3(BJ)": -0.47, "ωB97M-V": -0.49, "spread": "0.19 eV (43%)"}, "vibrations": "estimated", "desorption": {"log10_rate_constant_per_second": {"r²SCAN+rVV10": ["at once", "at once", "at once"], "rev-vdW-DF2": ["at once", "at once", "at once"], "optB88-vdW": [12.3, "at once", "at once"], "HSE06-D3(BJ)": ["at once", "at once", "at once"], "ωB97M-V": ["at once", "at once", "at once"]}}}, "fastest_reaction_by_r²SCAN+rVV10_at_250_C": {"equation": "Ru(tmm)(CO)₃ → RuC₇H₆O₃*, with new covalent bonds", "doubts": ["Its way in between the inhibitors wasn't followed all the way from the gas, and may have a higher point.", "Some of these results are doubtful; see the notes after them."], "sort": "a reaction in which the face's O–H bond parts", "lengths_at_its_top_Å": {"O–H, parting": 1.21, "C–O, forming": 1.43}, "reaction_energy_eV": {"r²SCAN+rVV10": 2.65, "rev-vdW-DF2": 3.02, "optB88-vdW": 2.81, "HSE06-D3(BJ)": 2.68, "ωB97M-V": 2.59, "spread": "0.43 eV (16%)"}, "vibrations": "estimated", "log10_prefactor_per_second_at_250_C": 11.1, "notes_on_the_results": {"doubts": ["By r²SCAN+rVV10 at 250 °C its product mostly falls back, so its rate rests on the assumed further step, and would be higher if that is quicker.", "Other bonds changed too, or an inhibitor was pushed up, and the energies include that."]}}}}, "precursor_on_a_layer_with_one_molecule_missing": {"Ru(0001)": {"note": "These take the layer as given, though r²SCAN+rVV10 doesn't show it to stay at 150 or 250 or 350 °C.", "cell": "1.57 nm², with 142 atoms in the slab and its layer, 2×2 k-points and a cutoff of 540 eV", "not_searched": ["No further reaction was searched, since in the learned potential the precursor reacts freely with the face itself."], "whole_molecule": {"held_by": "bonding of its C to the face's Ru, bonding of its Ru to the face's Ru and bonding of its O to the face's Ru", "shortest_distances_Å": {"its Ru to the face's Ru": 2.62, "its C to the face's Ru": 1.95}, "height_of_its_Ru_above_the_undisturbed_layer's_highest_heavy_atom_Å": -2.3, "bader_charge_of_the_bound_molecule_e": -1.38, "binding_energy_eV": {"r²SCAN+rVV10": -3.9, "rev-vdW-DF2": -3.33, "optB88-vdW": -3.19, "spread": "0.71 eV (18%)"}, "vibrations": "estimated", "desorption": {"log10_prefactor_per_second_at_250_C": 19.0, "log10_rate_constant_per_second": {"r²SCAN+rVV10": [-27.3, -18.4, -12.4], "rev-vdW-DF2": [-20.4, -12.9, -7.8], "optB88-vdW": [-18.8, -11.6, -6.7], "spread": [8.5, 6.8, 5.7]}}}, "fastest_reaction_by_r²SCAN+rVV10_at_250_C": {"equation": "Ru(tmm)(CO)₃ → Ru(tmm)(CO)₂* + CO*", "doubts": ["Some of these results are doubtful; see the notes after them."], "sort": "scission of its Ru–CO bond", "reaction_energy_eV": {"r²SCAN+rVV10": -3.65, "rev-vdW-DF2": -2.98, "optB88-vdW": -2.99, "spread": "0.67 eV (18%)"}, "vibrations": "estimated", "notes_on_the_results": {"doubts": ["Its energy rises all the way to its products, with no transition state. By r²SCAN+rVV10 at 250 °C its product mostly falls back, so its rate rests on the assumed further step, and would be higher if that is quicker, as when its parts move apart on the metal or one of them desorbs."]}}}, "crystalline HfO₂": {"note": "These take the layer as given, though r²SCAN+rVV10 doesn't show it to stay at 250 or 350 °C.", "cell": "1.31 nm², with 162 atoms in the slab and its layer, 1×1 k-points and a cutoff of 540 eV", "not_searched": ["No attack on the inhibitor was searched, since none of the usual sorts suits it and this precursor.", "The clean face's reaction O–H* + Ru(tmm)(CO)₃ → O–Ru(CO)₃(tmm·H)* wasn't searched here."], "whole_molecule": {"held_by": "bonding of its O to the face's Hf", "shortest_distances_Å": {"its O to the face's Hf": 2.49}, "height_of_its_Ru_above_the_undisturbed_layer's_highest_heavy_atom_Å": 0.0, "bader_charge_of_the_bound_molecule_e": -0.01, "binding_energy_eV": {"r²SCAN+rVV10": -0.66, "rev-vdW-DF2": -0.31, "optB88-vdW": -0.67, "HSE06-D3(BJ)": -0.61, "ωB97M-V": -0.71, "spread": "0.40 eV (61%)"}, "vibrations": "estimated", "desorption": {"log10_prefactor_per_second_at_250_C": 17.6, "log10_rate_constant_per_second": {"r²SCAN+rVV10": [10.9, 12.2, 13.1], "rev-vdW-DF2": ["at once", "at once", "at once"], "optB88-vdW": [10.8, 12.1, 13.0], "HSE06-D3(BJ)": [11.6, 12.8, "at once"], "ωB97M-V": [10.4, 11.8, 12.7]}}}, "fastest_reaction_by_r²SCAN+rVV10_at_250_C": {"equation": "Ru(tmm)(CO)₃ → RuC₇H₆O₃*, with new covalent bonds", "doubts": ["Some of these results are doubtful; see the notes after them."], "sort": "a reaction in which the face's O–H bond parts", "lengths_at_its_top_Å": {"O–H, parting": 3.14, "C–O, forming": 1.98}, "reaction_energy_eV": {"r²SCAN+rVV10": -0.67, "rev-vdW-DF2": -0.13, "optB88-vdW": -0.39, "HSE06-D3(BJ)": -0.63, "ωB97M-V": -0.57, "spread": "0.54 eV (81%)"}, "vibrations": "calculated and estimated", "log10_prefactor_per_second_at_250_C": 11.5, "notes_on_the_results": {"doubts": ["By r²SCAN+rVV10 at 250 °C its product mostly falls back, so its rate rests on the assumed further step, and would be higher if that is quicker.", "The search met a form of the layer that lies 0.25 eV below the one that it was given, and its energies count from that.", "Other bonds changed too, or an inhibitor was pushed up, and the energies include that."]}}, "other_reactions": [{"equation": "Ru(tmm)(CO)₃ → Ru(tmm)(CO)₂* + CO", "doubts": ["Its by-product was started where a simple model of dispersion holds it well, so it may bind more strongly elsewhere on the surface.", "Some of these results are doubtful; see the notes after them."], "r²SCAN+rVV10": {"reaction_energy_with_the_by_product_in_the_gas_eV": 1.67}, "notes_on_the_results": {"doubts": ["The search met a form of the layer that lies 0.25 eV below the one that it was given, and its energies count from that.", "Other bonds changed too, or an inhibitor was pushed up, and the energies include that."]}}], "notes_on_the_results": {"doubts": ["The search met a form of the layer that lies 0.25 eV below the one that it was given, and its energies count from that."]}}}, "comparison": {"about": "These are calculated steps on ideal slabs, and no forecast of whether or where a film grows, even where the methods agree. A rule that we built on such steps called 22 of 50 published cases of selective deposition rightly (44%), where always saying “no selectivity” gets 25. What follows comes from the same states as the rates above. The precursor's uptake is how often an empty site gains it for at least a second. Where the bound molecule stays that long, every collision is assumed to count, less any that a calculated saddle before that state turns back. Otherwise it's the collisions times the chance of its likeliest reaction that leaves its central atom there. It has a range where a product can fall back or carry that atom off, or where the whole molecule, if it ignored its neighbours, would fill most sites but leaves within a second, as the further step that uses that state up takes a second or no time. Where r²SCAN+rVV10 has a by-product leave within that second, its calculated exit is the further step, and gives no range. By our own criterion the inhibitor stays where a lone molecule takes the layer's form within 100 s at 100 Pa, and then can't return to the gas within a second. A form that loses an H to a metal, or an acidic one to a bare metallic nitride's N or a metal's adsorbed O (whose hop to the metal is assumed), stays instead unless it's over 0.2 eV uphill in free energy, with that H adsorbed or gone as H₂ at 0.1 Pa, and always where we lack the H's energy. The layer is then taken to be complete, unless heat removes one of its molecules, or takes one over the top of a scission on a metal (other than a β hydrogen's), within a second, which may only thin it, and the precursor then has no rate. Nor has it where a form that wouldn't last crosses such a top, or loses one of two fragments other than H, sooner than it returns to the gas. Otherwise, where no form stays the surface is taken to be clean, though a few molecules may still break there, and where only another form does, whose layer wasn't calculated, the precursor has no rate. A layer is full by our own cut-off on what a further molecule gains, and a missing molecule's site is as it was before the inhibitor came. Further bonds, cross-links and reactions of a molecule's leftover ligands are left out, and only a few sorts of loss were searched. A form that has given off a by-product is assumed not to return, though on a hydroxylated oxide it might, by taking a neighbouring OH's proton.", "the_inhibitor's_fate": {"Ru(0001)": {"note": "These leave out a possible way of decomposing, which wasn't searched.", "r²SCAN+rVV10": ["thins or decomposes", "thins or decomposes", "thins or decomposes"], "rev-vdW-DF2": ["thins or decomposes", "thins or decomposes", "thins or decomposes"], "optB88-vdW": ["thins or decomposes", "thins or decomposes", "thins or decomposes"]}, "crystalline HfO₂": {"r²SCAN+rVV10": ["stays", "is thinned by heat", "is thinned by heat"], "rev-vdW-DF2": ["is thinned by heat", "is thinned by heat", "is thinned by heat"], "optB88-vdW": ["stays", "is thinned by heat", "is thinned by heat"], "HSE06-D3(BJ)": ["stays", "stays", "is thinned by heat"], "ωB97M-V": ["stays", "stays", "is thinned by heat"]}}, "log10_of_the_precursor's_uptake_on_Ru(0001)_over_that_on_crystalline HfO₂": {"without the inhibitor": {"r²SCAN+rVV10": [4.0, 4.2, 4.4], "rev-vdW-DF2": [7.4, 7.0, 6.8], "optB88-vdW": [5.6, 5.3, 5.2], "spread": [3.4, 2.8, 2.4]}}, "at_250_C": {"the inhibitor": "By r²SCAN+rVV10, on Ru(0001) the inhibitor thins or decomposes, and on crystalline HfO₂ it is thinned by heat. On Ru(0001) heat breaks up a better-held molecule of the layer in very roughly 10^-11 s (C₅H₁₄NSi* → CH₂* + C₄H₁₂NSi*, -0.7 eV), though its fragments may rejoin. What that leaves can differ from the calculated gap. On Ru(0001) H₂ removes a better-held molecule of the layer in about 10^-3 s (C₅H₁₄NSi* + H₂ → SiMe₃(NMe₂) + H*, +0.6 eV), which may only thin it, as it's crowded. What that leaves can differ from the calculated gap. On crystalline HfO₂ heat removes a better-held molecule of the layer in very roughly 10^-1 s (C₃H₉OSi* + H* → C₃H₁₀OSi, +2.0 eV), but that uses up the acidic H, and so only thins it. What that leaves can differ from the calculated gap. By HSE06-D3(BJ) and ωB97M-V, on crystalline HfO₂ it stays.", "without the inhibitor": "By r²SCAN+rVV10, on Ru(0001) the precursor binds by 4.2 eV and stays, and is assumed to be taken up at every collision, which is an upper limit, as any barrier on its way in is left out. On Ru(0001) its bound state already has a bond far longer than in the gas, and so is partly reacted. On crystalline HfO₂ the precursor is taken up by reacting (Ru(tmm)(CO)₃ → RuC₇H₆O₃*, with new covalent bonds, and then H₂O leaves to the gas, having formed from the face's own OH groups), at about 10^0 s⁻¹. On crystalline HfO₂ part of that reaction's way has no calculated top, so the rate may be too high. Its calculated uptake is at least tenfold faster on Ru(0001) by all 3 methods."}}, "run_times": {"about": "Measured hours of all the calculations that this pair draws on, most of which other records share. A card is a GPU.", "programs": ["dft", "dft", "PET-MAD-S 1.6.0", "dft-python", "simple-dftd3 1.7"], "r²SCAN+rVV10": {"core_hours": 2192.83}, "rev-vdW-DF2": {"core_hours": 193.32}, "optB88-vdW": {"core_hours": 200.27}, "HSE06-D3(BJ)": {"core_hours": 285.8, "card_hours": 0.01}, "ωB97M-V": {"core_hours": 1029.36, "card_hours": 0.02}, "searches, and other runs": {"core_hours": 709.94, "card_hours": 0.37}}}